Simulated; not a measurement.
{"formula": "Ta4FeZn", "space_group": "P4/mcc", "property": "magnetocrystalline anisotropy and orbital moments", "method": {"name": "r²SCAN with spin–orbit coupling, in the projected form, by second variation, summed by tetrahedra", "program": "dft", "known_error": "On 20 ferromagnetic metals in our tests, given their measured structures and orders, it had the measured easy direction for 16 and the anisotropy constant within a factor of two for 10, but another order can reverse its sign. r²SCAN has no unique form for spins that can tilt. On 60 random magnets with small cells, in the DFT code but with smearing, older PAW data and coarser k-meshes, the spin–orbit part in its multicollinear form, which we trust less, differed from the projected form's by a median of 21%, and had the other sign for 6. In the projected form, second variation came within 10% of self-consistent runs for 56 of the 58 of those that had both."}, "notes": ["With so heavy an element, second variation can be a third off a self-consistent result.", "The anisotropy is for 0 K, and includes the dipolar energy. We haven't tested the orbital moments against measurements.", "The remaining notes are on the crystal's structure and ground state.", "r²SCAN puts the magnetic metals Cr, Fe and Co too low in energy beside many of their compounds, so one that has been made can seem unstable, most of all where that element is among its competing phases.", "r²SCAN can give a metal moments that are too large, or that the real one lacks, and can choose the wrong order."], "structure": {"cell": {"a": 6.26, "c": 4.962}, "sites": [["Ta", "8m", 0.1482, 0.3335, 0], ["Fe", "2a", 0, 0, 0.25], ["Zn", "2c", 0.5, 0.5, 0.25]], "relaxed_in": "r²SCAN", "starting_structure": "a calculated one from the Alexandria database"}, "values": {"anisotropy_constant_MJ_per_m3": -8.48, "anisotropy_energy_meV_per_magnetic_atom": -5.1, "easy_plane_at_right_angles_to": "c", "direction_is_clear_of_the_k_point_error": true, "orbital_moments_μB": {"spins along c": {"Ta": -0.008, "Fe": 0.076}, "spins along a": {"Ta": 0.009, "Fe": 0.028}}}, "ground_state": {"method": "r²SCAN", "program": "dft", "energy_above_hull_meV_per_atom": 67, "magnetic_order": "antiferromagnetic"}, "notes_on_the_results": {"notes": ["In the calculated order, spins are parallel out to 4.96 Å, and opposed in all of the Fe–Fe pairs at 6.26 Å and in all at 6.73 Å. The real crystal's pattern can be another.", "Spin–orbit coupling is added to the collinear state by second variation. In r²SCAN the spin moments within atomic spheres are Fe ±1.64 μB.", "The spins lie in the plane at right angles to c. Along c they cost 5.15 meV per magnetic atom more, so K = −8.48 MJ/m³, to within about 0.37 from the k-points and how they are summed.", "In meV per magnetic atom, the energy along a less that along c is made of −4.73 from spin–orbit coupling in second variation with smearing, −0.45 from removing the smearing and +0.03 from the dipolar fields between the atoms (without a sample's shape). Half the change in each element's spin–orbit energy is Ta −3.83, Fe −0.92, Zn −0.13. That splits what two elements cause together equally between them, and would add up to the first part if second order were exact.", "Orbital moments are means over a site's atoms, projected on orthogonalised (Löwdin) atomic orbitals, in second variation, and positive where parallel to the atom's spin.", "The dipolar part is summed over the spin density of the run without spin–orbit coupling. It leaves out each atom's field on itself, taking an atom to be all the points that lie nearest to it.", "In its projected form, r²SCAN sees the spin density only along the direction that is being tested, so a tilt of the spins away from that direction has no exchange field.", "The finest k-mesh has 864 points. The directions' energies are summed on it by tetrahedra, which have no smearing but converge more slowly with the k-mesh. The density, the spin and orbital moments and the elements' shares have a Gaussian smearing of 0.1 eV. The PAW data and the cutoff, of 561 eV, are the defaults of the DFT code."]}, "run_times": {"this_property": ["r²SCAN single point (24 atoms, 108 k-points, spin-polarised): 33 s on 8 vCPUs (Intel Xeon).", "NumPy and SciPy, dipolar sum over the spin density: 6 s on 8 vCPUs (Intel Xeon).", "r²SCAN single point with force-theorem magnetic anisotropy, continued from the converged state (24 atoms, 108 k-points, 864-point k-mesh for the non-self-consistent bands, spin-polarised): 9.1 min on 8 vCPUs (Intel Xeon).", "Together these used 78 vCPU-minutes."]}}